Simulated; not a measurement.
{"formula": "Ca2Sb2O7", "space_group": "Imma", "property": "doping limits", "method": {"name": "r²SCAN supercells of the charged native defects, at one k-point, corrected for their size, and set against HSE06's band edges", "program": "VASP 6.6.1, with our DFT code for the band edges and the permittivity, and pydefect 0.10.1 for the correction", "known_error": "Where two crystals' limits differed by 0.75 eV or more, the one with the lower value had reached the higher measured carrier density in 26 of 26 p-type pairs, mostly against three oxides, and 36 of 47 n-type ones, and in wide gaps the limits can be too hopeful by 0.7 eV or more."}, "notes": ["The limits are from vacancies of Ca, Sb and O; interstitial Ca, Sb and O; the antisites O on Ca, O on Sb, Ca on O, Sb on O, Sb on Ca and Ca on Sb. Net charges are in brackets, with any spin. With its electrons paired, each is taken at its usual charges, or, if it has none, at growing charges of both signs, up to one that is too great for it, and beyond 4 only as far as its ions' full charges lead. Unpaired electrons are tried where one of those states has a level for them. A listed state needn't be the defect's stable one anywhere in the gap, and at a high charge may include carriers that the host traps beside it. The supercell has 88 atoms, and its images lie 10.5 Å apart. There, at one mean-value k-point, away from Γ, VASP relaxed 154 defect structures with PBEsol, and then, with r²SCAN, each defect's best at each charge that it held. A relaxation stops, often at its first step in the second functional, once it is predicted to gain under 4 meV more in the first or 8 meV in the second, and that gain is counted. One that runs out of steps may have up to 50 meV left. The size correction (after Kumagai and Oba) uses a static permittivity of 12 to 21 by axis.", "A limit is the Fermi level at which the first of these native defects costs nothing, and says nothing of whether a dopant dissolves or is shallow.", "The remaining notes are on the crystal's structure and ground state.", "The gap in r²SCAN is typically 20 to 30% too narrow, by our tests."], "caution": "Some of these results are doubtful; see the notes after them.", "structure": {"cell": {"a": 7.314, "b": 10.228, "c": 7.479}, "sites": [["Ca", "4a", 0, 0, 0], ["Ca", "4c", 0.25, 0.25, 0.25], ["Sb", "4b", 0, 0, 0.5], ["Sb", "4d", 0.25, 0.25, 0.75], ["O", "4e", 0, 0.25, 0.8472], ["O", "8h", 0, 0.0938, 0.2713], ["O", "16j", 0.2086, 0.1182, 0.5634]], "relaxed_in": "r²SCAN", "starting_structure": "a calculated one from the Materials Project"}, "values": {"host_band_gap_eV": 3.78, "p_type_limit_above_valence_band_eV": 0.97, "n_type_limit_below_conduction_band_eV": -0.53, "growth_for_these_limits": "the best for each doping"}, "ground_state": {"method": "r²SCAN", "program": "our DFT code", "energy_above_hull_meV_per_atom": 0, "magnetic_order": "none"}, "notes_on_the_results": {"notes": ["Aligned by the mean electrostatic potential, HSE06's valence-band top lies 0.84 eV below r²SCAN's, and its conduction-band bottom 0.29 eV above r²SCAN's, whose gap is 2.65 eV with the supercell's settings. These values leave out spin–orbit coupling, which hardly changes the ground state's gap. The chemical potentials are bounded by the crystal's competing phases, calculated in our DFT code with r²SCAN at 0 K, and by O₂ at 1000 K and 1 bar, with free energies from CODATA and the NIST-JANAF tables. Any lower form of its own formula is ignored.", "p-type limit: 0.97 eV, counted from the valence-band top into the gap. With the Fermi level there, the O vacancy (2+) costs nothing. This is in the growth that favours p-type doping most, with chemical potentials, counted from the elements at 0 K, of −5.34 eV for Ca, −3.79 eV for Sb and −1.10 eV for O, in equilibrium with O₂ gas at 1000 K and 1 bar and solid CaO from the Materials Project.", "In that growth, with the Fermi level at the valence-band top, the formation energies, in the order in which the donors would pin it, are −1.94 eV for the O vacancy (2+), −2.02 eV for Sb on Ca (3+), −1.41 eV for interstitial Sb (5+), −0.86 eV for Ca on O (4+), −0.37 eV for interstitial Ca (2+), −0.31 eV for Sb on Ca (2+, spin 1/2), −0.37 eV for Sb on O (5+), 0.57 eV for interstitial Sb (4+, spin 1/2), 0.63 eV for Ca on O (3+, spin 1/2), 1.37 eV for Sb on O (4+, spin 1/2), 1.06 eV for interstitial Sb (3+), 0.51 eV for the O vacancy (+, spin 1/2), 2.55 eV for Sb on O (3+), 2.21 eV for Ca on O (2+), 1.20 eV for Sb on Ca (+), 4.90 eV for O on Sb (4+, spin 1/2), 5.19 eV for O on Sb (3+, spin 1), 3.72 eV for interstitial Sb (2+, spin 1/2), 5.83 eV for Sb on O (2+, spin 1/2), 6.32 eV for O on Sb (2+, spin 1/2), 5.46 eV for Ca on O (+, spin 1/2), 7.50 eV for O on Sb (+, spin 1) and 8.43 eV for Sb on O (+). For O on Ca (+) there is only a rough estimate from PBEsol, by which it would pin the Fermi level later. Around the O vacancy (2+), its nearest Sb (at first 1.96 Å away) moves about 0.3 Å outwards, and its nearest Ca (at first 2.24 Å away) moves about 0.1 Å outwards.", "n-type limit: −0.53 eV, counted from the conduction-band bottom into the gap, and so inside the band. Only with the Fermi level there would the Ca vacancy (2−) and Ca on Sb (3−) cost nothing. In a gap this wide, the error in that edge leaves it open whether n-type doping is hindered. This is in the growth that favours n-type doping most, with chemical potentials, counted from the elements at 0 K, of −4.33 eV for Ca, 0.00 eV for Sb and −2.47 eV for O, in equilibrium with elemental Sb.", "In that growth, with the Fermi level at the conduction-band bottom, the formation energies, in the order in which the acceptors would pin it, are 1.05 eV for the Ca vacancy (2−), 1.58 eV for Ca on Sb (3−), 5.11 eV for the Sb vacancy (5−), 2.26 eV for interstitial O (2−), 5.73 eV for O on Ca (4−), 6.37 eV for the Sb vacancy (4−, spin 1/2), 4.92 eV for O on Ca (3−, spin 1/2), 9.00 eV for O on Sb (5−), 4.68 eV for Ca on Sb (2−, spin 1/2), 4.80 eV for O on Ca (2−), 6.31 eV for Ca on O (2−), 10.00 eV for O on Sb (3−), 3.55 eV for the Ca vacancy (−, spin 1/2), 4.09 eV for interstitial O (−, spin 1/2), 11.34 eV for O on Sb (2−, spin 1/2), 6.13 eV for Sb on O (−), 6.22 eV for O on Ca (−, spin 1/2), 6.66 eV for Ca on O (−, spin 1/2) and 12.67 eV for O on Sb (−, spin 1). Where a defect costs more at a greater charge, by these energies it never takes that charge with the Fermi level in the gap. For O on Sb (4−) there is only a rough estimate from PBEsol, by which it would pin the Fermi level later. Around the Ca vacancy (2−), its 8 nearest O (at first 2.43 to 2.72 Å away) move about 0.2 Å outwards.", "HSE06 often falls short in a gap this wide. DD-RSH-CAM, a hybrid whose exact exchange follows the crystal's screening in r²SCAN, puts the band edges 5.4 eV apart, by our DFT code and without spin–orbit coupling. In oxides that is often 0.5 eV or more too wide. With its edges in place of HSE06's, the same defects would give a p-type limit of 2.15 eV and an n-type limit of −0.06 eV. In our tests on four oxides and nitrides, published n-type limits lay within about 0.2 eV of DD-RSH-CAM's, and three p-type ones between the two hybrids'.", "O on Ca (2+), Sb on O (7+) and Sb on O (6+) are left out, since each doesn't hold that charge here, and takes electrons from the valence band or from distant atoms. O on Sb (7−), O on Sb (6−), Ca on O (4−), Ca on O (3−), Sb on O (3−) and Sb on O (2−) are left out, since each doesn't hold that charge here, and gives electrons to the conduction band or to distant atoms. Whether a defect holds a charge was tested only in PBEsol or r²SCAN, so a state that is left out might be held with the Fermi level between r²SCAN's band edge and HSE06's. The n-type limit lies beyond r²SCAN's own band edge, so such a state could pin the Fermi level sooner. A hole or an electron in a wide orbital that is made of a band's own states is taken to move with that band's edge from r²SCAN to HSE06. The formation energies above include that change, which is 0.84 eV for Ca on Sb (2−, spin 1/2).", "The remaining notes are on the crystal's structure and ground state.", "Only estimates put some other structures of this formula higher, so one may still be lower. They rest partly on a stored DFT result in our DFT code's r²SCAN+rVV10, shifted by a fit to the scale of our DFT code's r²SCAN, and partly on structures that a learned potential relaxed, and DFT didn't."]}, "run_times": {"this_property": ["Our DFT code, r²SCAN single point (22 atoms, 45 k-points): 6 s on 4 vCPUs (Intel Xeon 6975P-C).", "Our DFT code, HSE06 single point with band energies (22 atoms, 45 k-points, bands at 2 k-points): 1.9 min on 16 vCPUs (AMD EPYC).", "Our DFT code, r²SCAN single point with band energies (22 atoms, 4×4×4 k-mesh, bands at 4 k-points): 14 s on 4 vCPUs (Intel Xeon 6975P-C).", "Our DFT code, r²SCAN DFPT Γ-point phonons, permittivity and Born charges with their ground state (22 atoms, 45 k-points, further k-points of its own for the field's response): 55 s on 16 vCPUs (AMD EPYC).", "pydefect, finite-size charge corrections, 199 runs: 2 to 5 s each on 4 vCPUs, summing to 7.6 min.", "Our DFT code, r²SCAN DFPT permittivity and Born charges with their ground state (22 atoms, 45 k-points, further k-points of its own for the field's response): 19 s on 16 vCPUs (AMD EPYC).", "Our DFT code, RPA@r²SCAN dielectric matrix at one q-point with its ground state (22 atoms, 4 k-points, 1,167 empty bands, 150 eV screening cutoff): 28 s on 16 vCPUs (AMD EPYC).", "Our DFT code, DD-RSH-CAM single point (22 atoms, 45 k-points): 91 s on 16 vCPUs (AMD EPYC).", "Our DFT code, DD-RSH-CAM's screened stand-in single point with band energies (22 atoms, 45 k-points, bands at 2 k-points): 2.1 min on 16 vCPUs (AMD EPYC).", "Its runs, timed or not, include those on the perfect crystal, and any on an element, but not those behind its hull of competing phases."]}}